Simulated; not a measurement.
{"fragment": "CH3", "formula": "CH3", "covered_by": "Al(CH3)*, 6 in the cell, or 4.4 a nm²", "face": "γ-TiAl(110)", "about": "Part of a network of reactions for the thermal atomic layer deposition of TiAl on itself. The slab was cut from the crystal at rev-vdW-DF2's lattice (a = 2.808, c = 4.064 Å), and is 8.4 Å thick, with its lowest 57% of atoms held and Al outermost. Its indices are those of the usual four-atom cell, whose a is √2 times that one. In rev-vdW-DF2 it had the lowest surface energy, by only 1 to 3%, of 8 endings of 5 low-index faces that aren't polar, each in its smallest cell, at chemical potentials midway between those of the film's equilibria with its two neighbouring solids. In rev-vdW-DF2's tests of this slab with Cl, CO and an adatom, a finer k-mesh than the energies' moved an energy of adsorption by up to 0.02 eV (1.3%), a wider cell (where the site was the same) by 0.02 eV (1.4%), and more held layers by 0.09 eV (6.0%), where the percentages are of those energies' mean size. The film is taken to be this form of the crystal, though it may grow in another, or be amorphous. The clean slab has no moment in rev-vdW-DF2, but r²SCAN+rVV10 has a magnetic state that is 5 meV an atom lower, which isn't used.", "method": "Plane-wave PAW DFT in our DFT code. rev-vdW-DF2 made the structures and vibrations, from starts that learned potentials proposed, and r²SCAN+rVV10, optB88-vdW and RPBE are single points on those structures. optB88-vdW is close kin to rev-vdW-DF2, so their agreement shows little. RPBE has no dispersion, so it binds large fragments too weakly, to the slab and to each other. A star marks what is adsorbed. Energies are electronic, with no zero-point energy unless they say so. PET-MAD ran with D3 dispersion. The slab is Al48Ti36, with its lowest 48 atoms held, in a cell of 1.37 nm² by 25 Å, with a dipole correction. Its k-mesh is 2×2 shifted for structures and 3×3 for energies, which are extrapolated from a Gaussian smearing of 0.2 eV. Each energy had a search for lower electronic states. rev-vdW-DF2's also tested for a magnet, and the other methods have spin only where it found one. In a bond or a structure the slab's atoms are marked (s) and the layer's (l), and z is from the slab's highest atom under the layer alone. Atoms count as bonded within 1.22 times the sum of their covalent radii plus 0.1 Å, and hollows of different stacking aren't told apart. Wavenumbers are with the slab held still, so by the reduced mass the stretch of a bond to one of its atoms is too low, by up to about half where that atom is much the lighter. The layer is held still too, so the stretch of a heavy atom's bond to one of its light atoms can be several times too low. The layer's copies are spectators, and whatever the equation names is added to them. Every structure has that same count, which stay whole on the slab but are arranged anew, and its energy is taken against the layer alone, as its own search arranged it, which needn't be the lowest way. What is added can squeeze the spectators into the rest of a small cell, which can cost more than on a wide face at this coverage. Only a metal atom that is added, bare or in a complex, may bond to spectators, and not if one of its ligands is their like. Any other bond to one counts as another species, and so as another step. Whether such a layer would form, or last at a process's temperature, isn't tested here.", "the_layer_alone_in_rev-vdW-DF2": {"copies_by_their_bonds": {"Al to 4 Al and 1 Ti": 6}}, "known_errors": ["Against 9 binding energies of H, O and small molecules on Ru, Rh and Ir, derived from measurements, the mean absolute error was 0.33 eV (29% of the mean size) in rev-vdW-DF2, 0.49 (43%) in r²SCAN+rVV10, 0.33 (29%) in optB88-vdW and 0.29 (25%) in RPBE. In rev-vdW-DF2, all of them were too strong. RPBE's error is mostly that of NH₃ and two alkanes, which it binds too weakly or not at all. In rev-vdW-DF2, 7 differences between them of over 0.2 eV (0.61 on average) were 25% off, and 100% had the right sign. So rev-vdW-DF2 missed our pass mark (0.2 eV and 25%, with differences under 50% off and 85% right in sign). Trends between faces are barely tested. No measured case had a halogen, a precursor or a large ligand, or was on Mo or a compound.", "That check is of clean faces. Among spectators only two values were checked, water's binding among O on Ru and CO's barrier to burning among O on Rh (with 0.44 of a layer, against the measured 0.5), and the mean absolute error was 0.18 eV (20% of the mean size) in rev-vdW-DF2, 0.33 (37%) in r²SCAN+rVV10, 0.18 (21%) in optB88-vdW and 0.27 (30%) in RPBE. These are too few for a pass.", "A lower arrangement may exist. A fragment that is no step's reactant has seldom had such a start.", "Of 161 random states and tops on covered faces, a search twice as long from another seed found one lower by over 0.1 eV for 29 (18%), by 1.12 eV at most, and only a higher one for 25. It found one for 1 of the 2 that had none.", "In 14 random cases with no spin in the narrower cells, VASP's r²SCAN+rVV10 gave the saddles' heights over their two ends within 0.008 eV of this program's on average (1.0% of their mean size), and 0.04 eV at worst."], "search": "The learned potential PET-MAD relaxed 68 starts, and then 32 changes to the lowest. Some were set aside, as a spectator broke up (6 starts); it bonded to a spectator (2 starts). Another learned potential relaxed the lowest again. DFT relaxed 5 of the proposed structures.", "reaction": "CH3(g) → CH3*", "its_energy_eV": {"covered": {"rev-vdW-DF2": -2.02, "r²SCAN+rVV10": -1.84, "optB88-vdW": -2.06, "RPBE": -1.47, "range": "0.59 eV, 32% of their mean size (0.22 eV without RPBE)", "signs": "agree"}, "clean": {"rev-vdW-DF2": -1.87, "r²SCAN+rVV10": -1.69, "optB88-vdW": -1.89, "RPBE": -1.57}}, "rise_from_the_clean_face_eV": {"rev-vdW-DF2": -0.15, "r²SCAN+rVV10": -0.15, "optB88-vdW": -0.17, "RPBE": 0.1, "range": "0.27 eV, 189% of their mean size (0.02 eV without RPBE)", "signs": "differ, but only by RPBE's"}, "in_rev-vdW-DF2": {"bonded": "C to 1 Al", "bonded_on_the_clean_face": "C to 1 Al", "bonds_to_the_slab_Å": {"C1–Al(s)": [2.04]}, "own_bonds_Å": {"C1–H2": 1.1, "C1–H3": 1.1, "C1–H4": 1.1}, "bader_charge_e": -0.75, "bader_charges_e": {"C1": -0.7, "H2": -0.02, "H3": -0.01, "H4": -0.02}, "work_function_eV": {"the_layer_alone": 4.02, "with_it": 4.12}, "to_the_nearest_spectators_Å": ["H2–H(l) 2.78", "C1–Al(l) 3.18", "C1–Al(l) 3.21"], "structure_Å": "C1 0.00 0.00 2.39; H2 0.89 -0.61 2.61; H3 0.00 0.84 3.11; H4 -0.88 -0.62 2.62; Al(s) -0.01 0.37 0.38; H(l) 1.52 -3.12 3.65; Al(l) 2.06 2.17 1.32; Al(l) -2.10 2.16 1.31"}, "run_times": ["a search for a fragment's layers with the learned potential PET-MAD (204 atoms): 15,503 s on 16 vCPUs (AMD EPYC).", "anneals by molecular dynamics, and relaxations with a learned potential, and not DFT (114 atoms): 126 s on one shared H100.", "relaxations with a learned potential, and not DFT, 2 runs (114 to 118 atoms): 1 s each on one shared H100.", "rev-vdW-DF2 relaxation of a slab in our DFT code, 10 runs (114 to 118 atoms): 154 to 684 s each on 16 vCPUs (AMD EPYC, Intel Xeon).", "rev-vdW-DF2 single point on a slab in our DFT code, with a search for lower electronic states, 4 runs (114 to 118 atoms): 35 to 551 s each on 16 vCPUs (AMD EPYC, Intel Xeon).", "a search for a fragment's poses with the learned potential PET-MAD (88 atoms): 101 s on 16 vCPUs (AMD EPYC).", "a search for a fragment's poses among spectators with the learned potential PET-MAD (118 atoms): 729 s on 16 vCPUs (Intel Xeon).", "r²SCAN+rVV10 single point on a slab in our DFT code, with a search for lower electronic states, 2 runs (114 to 118 atoms): 250 to 450 s each on 16 vCPUs (AMD EPYC, Intel Xeon).", "optB88-vdW single point on a slab in our DFT code, with a search for lower electronic states, 2 runs (114 to 118 atoms): 48 to 108 s each on 16 vCPUs (AMD EPYC, Intel Xeon).", "RPBE single point on a slab in our DFT code, with a search for lower electronic states, 2 runs (114 to 118 atoms): 42 to 77 s each on 16 vCPUs (AMD EPYC, Intel Xeon).", "rev-vdW-DF2 force constants of an adsorbate by finite differences in our DFT code (118 atoms): 644 s on 16 vCPUs (AMD EPYC)."]}